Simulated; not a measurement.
{"formula": "BaNiRuAs2", "space_group": "I-4m2", "property": "orbital make-up of the electronic states", "method": {"name": "r²SCAN, with Löwdin's projections of the states", "program": "our DFT code", "known_error": "In our tests on 61 crystals, our DFT code and VASP agreed within 0.05 eV on a centre and 1 point on a share nine times in ten, but another choice of orbitals often changes a share by 10 to 60% of itself, and typically moves a centre by 0.1 eV, or by 0.3 for an early metal's d and 0.7 for a metal's p."}, "notes": ["Our DFT code projects the states on free atoms' orbitals, made orthogonal by Löwdin's method, and our own script averages over energy, so counts and shares are approximate.", "A shell's centre is the mean energy of the middle 80% of its filled states, over all its element's atoms, and its marks are the means around their 10% and 90% points. Its count includes its share of the bonds, so a formally empty shell has one too.", "Energies are from the Fermi level, and states are counted down to −12 eV, or −17 for Ba 5p, As 4s and As 4p. A shell may have gaps between its marks, so its centre is a mean and needn't be a level. Weight in a distant band can pull a mark far out, and the centre too.", "Densities of states are of both spins, and are converged to about 5%, except beside narrow peaks and in dips. Those at the Fermi level are averaged over about 0.1 eV, so beside a steep edge they take in its tail.", "The rest of the states lies in shells that aren't named, such as most elements' outer s, or in no orbital, as between the atoms. Most metals' empty p shells aren't projected on, so their neighbours' counts and shares take in part of that weight.", "The empty d shell of Ba is projected on for the shares, and not for the counts.", "The d shell of Ba is wide enough to take in part of the neighbours' states, so its weight at the Fermi level can be too high.", "These states are calculated without spin–orbit coupling, which would split Ba 5p."], "caution": "The crystal's structure or ground state is in some doubt; see the notes after the results.", "values": {"filled_shells": {"Ba 5p": {"electrons_per_atom": 6.0, "centre_eV": -14.22, "lower_mark_eV": -14.7, "upper_mark_eV": -13.3}, "Ni 3d": {"electrons_per_atom": 8.9, "centre_eV": -2.35, "lower_mark_eV": -4.1, "upper_mark_eV": -1.3}, "Ru 4d": {"electrons_per_atom": 7.5, "centre_eV": -2.95, "lower_mark_eV": -5.3, "upper_mark_eV": -0.9}, "As 4s": {"electrons_per_atom": 1.7, "centre_eV": -11.85, "lower_mark_eV": -12.9, "upper_mark_eV": -8.0}, "As 4p": {"electrons_per_atom": 3.9, "centre_eV": -4.08, "lower_mark_eV": -5.7, "upper_mark_eV": -1.4}}, "states_at_the_fermi_level_per_eV_per_atom": 0.71, "mean_states_per_eV_per_atom_in_ranges_from_the_fermi_level": {"−1.5 to 0 eV": 0.51, "−0.3 to 0 eV": 0.66, "0 to 0.3 eV": 0.72, "0 to 1.5 eV": 0.66}, "shares_at_the_fermi_level_percent": {"Ru 4d": 31, "As 4p": 23, "Ni 3d": 19, "Ba 5d": 18, "As 4s": 2, "the rest": 8}, "states_at_the_fermi_level_per_eV_per_atom_of_its_element": {"Ba 5d": 0.64, "Ni 3d": 0.67, "Ru 4d": 1.09, "As 4s": 0.028, "As 4p": 0.41}}, "structure": {"cell": {"a": 3.992, "c": 12.989}, "sites": [["Ba", "2a", 0, 0, 0], ["Ni", "2c", 0, 0.5, 0.25], ["Ru", "2d", 0, 0.5, 0.75], ["As", "4e", 0, 0, 0.3516]], "relaxed_in": "r²SCAN", "starting_structure": "a calculated one, made by putting other elements into a structure from the Materials Project or the Crystallography Open Database and relaxing it with the learned potential PET-OMat"}, "ground_state": {"method": "r²SCAN", "program": "our DFT code", "energy_above_hull_meV_per_atom": 38, "magnetic_order": "ferromagnetic", "kind_of_order_is_decided_in_this_method": false}, "notes_on_the_results": {"notes": ["Within 1.5 eV of the Fermi level the density of states, per eV and atom and averaged over about 0.1 eV, is highest (1.33) at the lower end of that range. Within 1.5 eV of the Fermi level it is lowest (0.25) at −0.65 eV.", "The remaining notes are on the crystal's structure and ground state.", "The magnetic order is undecided, since the lowest states are too close to rank with confidence. DFT often gives a metal weak moments that the real one lacks, so this one's may not be real."]}, "run_times": {"this_property": ["Our DFT code, r²SCAN single point with density of states, 2 runs (5 atoms, 9×9×9 k-mesh, 17×17×17 k-mesh for the density of states, spin-polarised): 45 to 52 s each on 16 vCPUs (AMD EPYC).", "Of these, the runs added for the analysis of the shells (methods run: r²SCAN) used 12 vCPU-minutes.", "Of these, the runs added for the analysis of the Fermi level (methods run: r²SCAN) used 14 vCPU-minutes.", "A calculation may also rest on runs that weren't added for it."]}}